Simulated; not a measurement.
{"formula": "Cr2GeN", "space_group": "Cmcm", "property": "Bader charges", "method": {"name": "r²SCAN, with Bader's analysis of the density", "program": "our DFT code", "known_error": "In our tests on over 100 crystals, our DFT code's and VASP's mean charges of an element differed by 0.01 e in the median, and by about 0.3 e at most, in perchlorates, where our DFT code's match a calculation with all the electrons."}, "notes": ["A Bader charge is not an oxidation state: in a salt it's usually smaller, and in an alloy it also counts how the atoms share the space.", "Our own script averages the atoms' charges, and gives any maximum of the density on a bond between two like atoms of a non-metal or metalloid to those atoms.", "Electrons between the atoms, as in an electride, count as an atom's unless the density has a maximum there.", "The remaining notes are on the crystal's structure and ground state.", "r²SCAN can give a metal moments that are too large, or that the real one lacks, and can choose the wrong order."], "values": {"mean_charges_e": {"Cr": 1.14, "Ge": -0.69, "N": -1.6}, "mean_basin_volumes_Å3": {"Cr": 9.4, "Ge": 17.8, "N": 10.2}}, "structure": {"cell": {"a": 3.052, "b": 4.974, "c": 12.361}, "sites": [["Cr", "8f", 0, 0.3445, 0.0922], ["Ge", "4c", 0, 0.6873, 0.25], ["N", "4a", 0, 0, 0]], "relaxed_in": "r²SCAN", "starting_structure": "a calculated one from the Open Quantum Materials Database"}, "ground_state": {"method": "r²SCAN", "program": "our DFT code", "energy_above_hull_meV_per_atom": 84, "magnetic_order": "antiferromagnetic"}, "notes_on_the_results": {"notes": ["The remaining notes are on the crystal's structure and ground state.", "The crystal's relaxation began in space group P6_3/mmc with 8 atoms in the primitive cell, and didn't keep that symmetry."]}, "run_times": {"this_property": ["Our DFT code, r²SCAN single point with Bader charges (16 atoms, 600 k-points, spin-polarised): 45 s on 16 vCPUs (Intel Xeon)."]}}